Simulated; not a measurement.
{"step": "Hf(N(CH3)2)3(NH3)* → Hf(HN(CH3)2)(N(CH3)2)2(NH2)*", "face": "HfN(100)", "about": "Part of a network of reactions for the thermal atomic layer deposition of HfN on itself. The slab was cut from the crystal at rev-vdW-DF2's lattice (a = 4.529 Å), and is 6.9 Å thick, with its lowest 50% of atoms held and Hf and N outermost. In rev-vdW-DF2 it had the lowest surface energy of 6 endings with the film's own formula, of 6 low-index faces that aren't polar, each in its smallest cell. In rev-vdW-DF2's tests of this slab with Cl, CO and an adatom, a finer k-mesh than the energies' moved an energy of adsorption by up to 0.02 eV (1.1%), a wider cell (where the site was the same) by 0.01 eV (0.6%), and more held layers by 0.07 eV (3.0%), where the percentages are of those energies' mean size. Its low work function can bring the program's warning of density in the vacuum, but 7.5 Å more vacuum moved the energies of NH₃, NH₂ and Br by at most 0.001 eV (0.1% of their binding). Vibrations are taken on a rigid slab, so by the reduced mass the stretch of a bond to one of its N, other than H's, can be a quarter or more too low.", "method": "Plane-wave PAW DFT in our DFT code. rev-vdW-DF2 made the structures and vibrations, from starts that learned potentials proposed, and r²SCAN+rVV10, optB88-vdW and RPBE are single points on those structures. optB88-vdW is close kin to rev-vdW-DF2, so their agreement shows little, and RPBE has no dispersion, so it binds large fragments too weakly. A star marks what is adsorbed. Each fragment is alone in its cell on a clean face, where a film that grows is crowded and rough. Energies are electronic, with no zero-point energy unless they say so. The slab is Hf60N60, with its lowest 60 atoms held, in a cell of 1.54 nm² by 25 Å, with a dipole correction. Its k-mesh is 2×2 shifted for structures and 3×3 shifted for energies, which are extrapolated from a Gaussian smearing of 0.2 eV. Each energy had a search for lower electronic states. rev-vdW-DF2's also tested for a magnet, and the other methods have spin only where it found one. Wavenumbers are with the slab held still, so by the reduced mass the stretch of a bond to one of its atoms is too low, by up to about half where that atom is much the lighter. Reactants and products are each at their lowest found, and apart, from runs that aren't among those timed here. Atoms count as bonded within 1.22 times the sum of their covalent radii plus 0.1 Å, and hollows of different stacking aren't told apart.", "search": "The learned potential PET-MAD began 18 scans and 40 guesses with the bonds half made, and refined the lowest, which it also tried at 24 other places. Another learned potential climbed from 32 copies of the lowest tops. DFT tried 3 of the lowest paths, and a lower one may exist. Moves between sites and conformers are taken to be faster than the step. One calculator jumped between all these structures, which is the likely cause of any warning on its trajectory's energy.", "known_errors": ["Against 15 barriers of small molecules on Ru, Rh, Ir and NiAl, derived from measurements (three are those of functionals that match molecular beams, one of them RPBE), the mean absolute error was 0.41 eV (46% of the mean size) in rev-vdW-DF2, 0.50 (55%) in r²SCAN+rVV10, 0.35 (39%) in optB88-vdW and 0.16 (18%) in RPBE. On average rev-vdW-DF2 put the 7 from the gas 0.56 eV (77%) too low, the 5 splittings on the surface 0.29 eV (31%) too low and the 3 recombinations 0.28 eV (22%) too high. In rev-vdW-DF2, 29 differences between them of over 0.2 eV (0.87 on average) were 58% off, and 86% had the right sign. So rev-vdW-DF2 missed our pass mark (0.2 eV and 25%, with differences under 50% off and 85% right in sign). RPBE met it. Trends between faces are barely tested. No measured case had a halogen, a precursor or a large ligand, or was on Mo or a silicide.", "In all 26 whole reactions that were checked against tabulated enthalpies (of metal halides, carbonyls and RuO₄), all four methods put the way from the gaseous precursor to the film too far uphill, by a mean 1.6 to 1.9 eV a molecule (47% to 57% of the mean size). Their spread doesn't show this error, and how it's shared among the steps is unknown.", "A random 162 steps were searched again on PET-MAD alone, about three times as hard and from another seed. In rev-vdW-DF2 its top was over 0.1 eV lower (about 14% of a typical barrier) in 24, and that much higher in 11. Only 10 of the lower ones were converged saddles that lead to the products, and those were at most 0.5 eV lower.", "As a test of the program alone, VASP made r²SCAN+rVV10 single points on the same structures for 1099 steps of smaller fragments without spin. Its barriers differed from our DFT code's by a mean 0.004 eV (0.6% of their mean size), and by at most 0.03."], "outcome": "The top is a saddle that was converged on DFT's forces, with a negative curvature along its mode. DFT relaxations from its two sides gave the structures before and after it. Those could stop at 0.05 eV/Å, so either may be a shelf and no true minimum.", "top_above_the_reactants_eV": {"rev-vdW-DF2": 0.87, "r²SCAN+rVV10": 0.94, "optB88-vdW": 0.88, "RPBE": 0.53, "range": "0.41 eV, 51% of their mean size (0.07 eV without RPBE)"}, "reaction_energy_eV": {"rev-vdW-DF2": -0.68, "r²SCAN+rVV10": -0.76, "optB88-vdW": -0.7, "RPBE": -0.95, "range": "0.27 eV, 35% of their mean size (0.08 eV without RPBE)", "signs": "agree"}, "rates": {"about": "By transition-state theory, at kT/h over the highest in free energy of the top and the two sides, with no tunnelling, diffusion or count of equivalent paths. Where two fragments meet, a constant is per site, and is to be multiplied by both coverages. The adsorbate's atoms vibrate harmonically on a rigid slab, with imaginary modes and those under 50 cm⁻¹ raised to that, which understates the entropy of what is loosely bound.", "°C": [200, 300, 400], "forward": {"rev-vdW-DF2_zero_point_change_to_the_top_eV": -0.12, "rev-vdW-DF2_prefactor_over_the_top_at_300_°C_per_s": "2.9e+13", "log10_rate_constant_per_s": {"rev-vdW-DF2": [5.4, 6.9, 7.9], "r²SCAN+rVV10": [4.7, 6.3, 7.4], "optB88-vdW": [5.3, 6.8, 7.8], "RPBE": [9.0, 9.8, 10.4], "range": [4.3, 3.5, 3.0], "range_without_RPBE": [0.7, 0.6, 0.5]}}, "backward": {"rev-vdW-DF2_zero_point_change_to_the_top_eV": -0.19, "rev-vdW-DF2_prefactor_over_the_top_at_300_°C_per_s": "6.3e+13", "log10_rate_constant_per_s": {"rev-vdW-DF2": [-0.7, 1.9, 3.7], "r²SCAN+rVV10": [-2.3, 0.6, 2.6], "optB88-vdW": [-1.1, 1.6, 3.5], "RPBE": [-0.1, 2.4, 4.2], "range": [2.2, 1.8, 1.6], "range_without_RPBE": [1.6, 1.3, 1.1]}}}, "in_rev-vdW-DF2": {"apart": {"Hf(N(CH3)2)3(NH3)*": "Hf to 4 Hf and 1 N; N to 1 Hf (×3)", "Hf(HN(CH3)2)(N(CH3)2)2(NH2)*": "Hf to 4 Hf and 1 N; N to 1 Hf (×3)"}, "along_the_path": {"before": {"eV_against_the_top_on_the_structures_mesh": -0.88, "parting_N29–H30_Å": 1.03, "forming_N24–H30_Å": 3.12, "bonded": "Hf to 4 Hf and 1 N; N to 1 Hf (×3)"}, "top": {"eV_against_the_top_on_the_structures_mesh": 0.0, "parting_N29–H30_Å": 1.31, "forming_N24–H30_Å": 1.31, "bonded": "Hf to 4 Hf and 1 N; N to 1 Hf (×2)"}, "after": {"eV_against_the_top_on_the_structures_mesh": -0.37, "parting_N29–H30_Å": 2.09, "forming_N24–H30_Å": 1.03, "bonded": "Hf to 4 Hf and 1 N; N to 1 Hf (×2)"}}, "at_the_top": {"bonds_to_the_slab_Å": {"Hf1–N(s)": [2.29], "Hf1–Hf(s)": [3.21, 3.21, 3.32, 3.33], "N6–Hf(s)": [2.29], "N15–Hf(s)": [2.29]}, "own_bonds_Å": {"Hf1–N6": 2.24, "C2–N6": 1.47, "N6–C7": 1.47, "Hf1–N15": 2.25, "C11–N15": 1.47, "N15–C16": 1.47, "Hf1–N24": 2.29, "C20–N24": 1.46, "N24–C25": 1.46, "Hf1–N29": 2.32, "Hf1–H30": 2.32, "N24–H30": 1.31, "N29–H30": 1.31}, "bader_charge_e": -0.32, "bader_charges_e": {"Hf1": 1.84, "C2": 0.31, "N6": -1.21, "C7": 0.29, "C11": 0.29, "N15": -1.21, "C16": 0.31, "C20": 0.32, "N24": -1.16, "C25": 0.32, "N29": -1.21}, "work_function_eV": {"clean": 2.87, "with_it": 2.45}, "d_band_centre_of_the_bonded_atoms_when_clean_eV": 1.44, "largest_move_of_a_slab_atom_Å": 0.15, "wavenumbers_cm-1": "1193i 43 53 55 69 77 86 109 112 129 150 152 161 184 189 195 222 229 235 239 249 255 259 270 290 295 333 345 357 416 430 445 467 487 510 539 618 892 897 923 1011 1015 1034 1054 1059 1061 1086 1090 1112 1112 1114 1123 1186 1190 1212 1362 1366 1373 1386 1392 1399 1400 1406 1408 1418 1419 1424 1426 1431 1435 1438 1441 1460 1464 1589 1627 2797 2801 2825 2835 2864 2866 2868 2871 2875 2878 2907 2910 2932 2934 2982 2983 2992 3010 3383 3462", "structure_Å": "Hf1 0.00 0.00 2.30; C2 0.95 3.08 2.93; H3 1.79 3.80 2.85; H4 0.08 3.53 2.42; H5 0.70 2.95 4.00; N6 1.32 1.81 2.28; C7 2.58 1.37 2.91; H8 2.50 1.34 4.01; H9 2.88 0.38 2.53; H10 3.41 2.08 2.67; C11 -2.92 -0.01 2.91; H12 -2.72 -1.03 2.52; H13 -2.83 -0.01 4.02; H14 -3.99 0.21 2.68; N15 -2.03 0.97 2.28; C16 -2.30 2.26 2.93; H17 -2.01 2.26 4.00; H18 -1.75 3.07 2.43; H19 -3.38 2.49 2.86; C20 1.84 -2.41 3.58; H21 1.97 -3.05 4.47; H22 2.12 -3.01 2.69; H23 2.56 -1.58 3.65; N24 0.47 -1.91 3.48; C25 -0.47 -3.01 3.55; H26 -0.30 -3.63 4.45; H27 -0.39 -3.68 2.66; H28 -1.51 -2.64 3.58; N29 -0.07 0.27 4.60; H30 0.23 -0.99 4.38; H31 -0.94 0.40 5.11; H32 0.65 0.78 5.12; Hf(s) -1.97 1.09 0.00; Hf(s) 1.21 1.89 0.00; Hf(s) -1.16 -2.03 -0.07; Hf(s) 1.97 -1.25 -0.06; N(s) 0.00 -0.03 0.01"}}, "run_times": ["a search for a fragment's poses with the learned potential PET-MAD (152 atoms): 2,439 s on 16 vCPUs (Intel Xeon).", "a search for a step's saddles with the learned potential PET-MAD (152 atoms): 1,199 s on 16 vCPUs (AMD EPYC).", "rev-vdW-DF2 search for a saddle and its ends in our DFT code, with the learned potential PET-MAD choosing the steps, 2 runs (152 atoms): 2,509 to 8,153 s each on 16 vCPUs (AMD EPYC, Intel Xeon).", "rev-vdW-DF2 relaxation of a slab in our DFT code (120 atoms): 125 s on 16 vCPUs (AMD EPYC).", "a run of our DFT code that needed more memory, 2 runs (120 to 152 atoms): 328 to 1,107 s each on 16 vCPUs (AMD EPYC, Intel Xeon).", "rev-vdW-DF2 single point on a slab in our DFT code, with a search for lower electronic states, 2 runs (120 to 152 atoms): 745 to 928 s each on 32 vCPUs (AMD EPYC, Intel Xeon).", "r²SCAN+rVV10 single point on a slab in our DFT code, with a search for lower electronic states, 2 runs (120 to 152 atoms): 570 to 899 s each on 16 vCPUs (AMD EPYC, Intel Xeon).", "optB88-vdW single point on a slab in our DFT code, with a search for lower electronic states, 2 runs (120 to 152 atoms): 195 to 219 s each on 16 vCPUs (AMD EPYC).", "RPBE single point on a slab in our DFT code, with a search for lower electronic states, 2 runs (120 to 152 atoms): 162 to 427 s each on 16 vCPUs (AMD EPYC, Intel Xeon).", "rev-vdW-DF2 single point on a slab in our DFT code, with a search for lower electronic states (120 atoms): 70 s on 16 vCPUs (AMD EPYC).", "searches for saddles and their ends with a learned potential, and not DFT (152 atoms): 24 s on one shared H100.", "rev-vdW-DF2 force constants of an adsorbate by finite differences in our DFT code, 6 runs (152 atoms): 1,894 to 3,399 s each on 16 vCPUs (AMD EPYC, Intel Xeon)."]}